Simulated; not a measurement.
{"formula": "AgBi2Cl8", "space_group": "P-1", "property": "band gap", "method": {"name": "HSE06, without phonons or spin–orbit coupling, but for the values that name the coupling", "program": "dft", "known_error": "We have no test on such magnets, and in our tests on 44 magnetic insulators of 3d metals HSE06 missed the measured gap by 0.7 eV on average."}, "notes": ["Whether the gap is direct is judged in the zone of the magnetic cell, which is twice as large as the crystal's primitive cell and folds its bands.", "That is with the moments along c, and is only an estimate, since a magnet's band edges may be other states in the two methods.", "The remaining notes are on the crystal's structure and ground state.", "r²SCAN+rVV10 can choose the wrong magnetic order, or give one to a crystal that really has none."], "caution": "The crystal's structure or ground state is in some doubt; see the notes after the results.", "structure": {"cell": {"a": 6.954, "b": 7.314, "c": 10.954, "alpha": 53.19, "beta": 50.09, "gamma": 56.97}, "sites": [["Ag", "1a", 0, 0, 0], ["Bi", "2i", 0.1248, 0.0025, 0.6231], ["Cl", "2i", 0.1075, 0.2644, 0.3037], ["Cl", "2i", 0.2756, 0.8034, 0.1343], ["Cl", "2i", 0.2135, 0.6921, 0.8909], ["Cl", "2i", 0.408, 0.2547, 0.5456]], "relaxed_in": "r²SCAN+rVV10", "starting_structure": "a calculated one from the Alexandria database"}, "values": {"band_gap_eV": 1.68, "gap_type": "indirect, but nearly direct", "least_direct_gap_eV": 1.7, "band_gap_with_spin_orbit_eV": 1.68, "sizes_of_the_largest_moments_within_atomic_spheres_μB": {"Ag": 0.4, "Cl": 0.13}}, "ground_state": {"method": "r²SCAN+rVV10", "program": "dft", "energy_above_hull_meV_per_atom": 58, "band_gap_eV": 0.7, "band_gap_with_spin_orbit_eV": 0.69, "magnetic_order": "antiferromagnetic"}, "notes_on_the_results": {"notes": ["Spin–orbit coupling doesn't change the gap in r²SCAN+rVV10 on this structure, and so is taken not to change HSE06's.", "The coupling changes the ground state's gap by at most a third, and on average narrows its direct gaps by under a third of the least one, so the bands are taken not to be inverted by it.", "The remaining notes are on the crystal's structure and ground state.", "The crystal's relaxation moved far from the starting structure."]}, "run_times": {"this_property": ["HSE06 single point with band energies (22 atoms, 18 k-points, bands at 8 k-points, spin-polarised): 53 s on 32 vCPUs (Intel Xeon)."]}}